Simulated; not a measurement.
{"formula": "Rb2MnTe2", "space_group": "Ibam", "property": "magnetocrystalline anisotropy and orbital moments", "method": {"name": "r²SCAN with spin–orbit coupling, in the projected form, by second variation", "program": "dft", "known_error": "On insulators with first-row d³ or high-spin d⁵ ions in our tests, it missed the measured anisotropy by up to 0.35 meV per magnetic atom. On eight of those in the DFT code, second variation missed by up to 0.13 meV, which was half of that crystal's measured value, and gave the wrong sign for one with a tiny anisotropy. r²SCAN has no unique form for spins that can tilt. On 60 random magnets with small cells, in the DFT code but with older PAW data and coarser k-meshes, the spin–orbit part in its multicollinear form, which we trust less, differed from the projected form's by a median of 21%, and had the other sign for 6. In the projected form, second variation came within 10% of self-consistent runs for 56 of the 58 of those that had both."}, "notes": ["The anisotropy is for 0 K, and includes the dipolar energy. We haven't tested the orbital moments against measurements.", "The remaining notes are on the crystal's structure and ground state.", "Without a U, the gap in r²SCAN+rVV10 of a compound with moments on an open d shell can be several times too narrow.", "With spin–orbit coupling a gap in r²SCAN+rVV10 is usually too narrow, so it needn't be nearer the real one than the gap without.", "r²SCAN+rVV10 can choose the wrong magnetic order, or give one to a crystal that really has none."], "structure": {"cell": {"a": 7.63, "b": 14.612, "c": 6.951}, "sites": [["Rb", "8j", 0.173, 0.3558, 0], ["Mn", "4a", 0, 0, 0.25], ["Te", "8j", 0.1921, 0.105, 0]], "relaxed_in": "r²SCAN+rVV10", "starting_structure": "a measured one from the Crystallography Open Database"}, "values": {"anisotropy_constant_MJ_per_m3": 0.052, "anisotropy_energy_meV_per_magnetic_atom": 0.063, "easy_axis": "a", "hard_axis": "c", "direction_is_clear_of_the_known_error": false, "orbital_moments_μB": {"spins along a": {"Mn": 0.033}, "spins along b": {"Mn": 0.032}}}, "ground_state": {"method": "r²SCAN+rVV10", "program": "dft", "energy_above_hull_meV_per_atom": 0, "magnetic_order": "antiferromagnetic"}, "notes_on_the_results": {"notes": ["In the calculated order, spins are opposed in all of the Mn–Mn pairs at 3.48 Å. The real crystal's pattern can be another.", "Spin–orbit coupling is added to the collinear state by second variation. In r²SCAN the spin moments within atomic spheres are Mn ±4.31 μB. Without spin–orbit coupling, and on a rough k-mesh, the gap is about 2.7 eV.", "The easiest direction comes out as a. Spins along b cost 0.063 meV per magnetic atom more, and along c, the hardest, 0.282. The barrier between the first two is K = 0.052 MJ/m³. In our tests on insulators semilocal functionals have missed by as much as this K, so which direction is easiest is in some doubt.", "In meV per magnetic atom, the energy along b less that along a is made of +0.062 from spin–orbit coupling in second variation and +0.001 from the dipolar fields between the atoms (without a sample's shape). Half the change in each element's spin–orbit energy is Rb −0.001, Mn +0.015, Te +0.047. That splits what two elements cause together equally between them, and would add up to the first part if second order were exact.", "Orbital moments are means over a site's atoms, projected on orthogonalised (Löwdin) atomic orbitals, in second variation, and positive where parallel to the atom's spin.", "The dipolar part is summed over the spin density of the run without spin–orbit coupling. It leaves out each atom's field on itself, taking an atom to be all the points that lie nearest to it. With touching spheres as the atoms, it would be +0.002 meV per magnetic atom, in place of +0.001.", "In its projected form, r²SCAN sees the spin density only along the direction that is being tested, so a tilt of the spins away from that direction has no exchange field.", "The finest k-mesh has 256 points, with a smearing of 0.05 eV. The directions are compared by their free energies at that smearing. The PAW data and the cutoff, of 528 eV, are the defaults of the DFT code."]}, "run_times": {"this_property": ["r²SCAN single point (10 atoms, 32 k-points, spin-polarised): 21 s on 4 vCPUs (Intel Xeon).", "NumPy and SciPy, dipolar sum over the spin density: 9 s on 4 vCPUs (Intel Xeon).", "r²SCAN single point with force-theorem magnetic anisotropy, continued from the converged state, 2 runs (10 atoms, 32 k-points, spin-polarised): 71 s and 2.4 min (256-point k-mesh for the non-self-consistent bands) on 4 vCPUs (Intel Xeon).", "Together these used 16 vCPU-minutes."]}}